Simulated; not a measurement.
{"formula": "K2CeTe3O12", "space_group": "R-3m", "property": "relaxed structure and formation energy", "method": {"name": "r²SCAN", "program": "our DFT code", "known_error": "On oxides and halides in our tests, it missed measured formation enthalpies by 0.07 eV per atom and volumes by 1% on average."}, "notes": ["A learned potential took the relaxation's first steps, and DFT finished it. No distortion of lower symmetry was looked for, except any that an order of spins or orbitals brings, so the crystal may be unstable against one.", "The values with spin–orbit coupling rest on a further run, with no atom moved. All the others leave it out. In our tests on six compounds, our DFT code and VASP differed by 0.01 eV per atom on average in the coupling's effect on the formation energy.", "The hull is built from a list of measured and predicted phases of these elements, in the same method. Most of those were relaxed by a learned potential and then loosely by DFT, which in a few left the potential's cell as it was.", "A label such as O1 counts that element's sites, in the structure's order.", "The formation energy is relative to bcc K, fcc Ce, trigonal Te and O₂ molecules.", "The gap in r²SCAN is typically 20 to 30% too narrow, by our tests."], "values": {"formation_energy_eV_per_atom": -1.693, "energy_above_hull_meV_per_atom": 41, "cohesive_energy_eV_per_atom": 4.28, "band_gap_eV": 2.17, "gap_is_direct": false, "least_direct_gap_eV": 2.2, "density_g_per_cm3": 4.51, "volume_Å3_per_atom": 16.21, "magnetic_order": "none", "formation_energy_with_spin_orbit_eV_per_atom": -1.682, "band_gap_with_spin_orbit_eV": 2.15, "least_direct_gap_with_spin_orbit_eV": 2.16, "dimensions_of_bonding": 3, "is_polar": false, "nearest_neighbours_Å": {"Te–O": 1.87, "Ce–O": 2.22, "K–O": 3.02}, "neighbours": {"K": "9 O (3 at 3.02, 3 at 3.42 and 3 at 3.54 Å) [6 more O at 3.65 Å]", "Ce": "6 O at 2.22 Å [CeO₆ octahedron, angles 86 to 94°]", "Te": "6 O (2 at 1.87 and 4 at 1.94 Å) [TeO₆ octahedron, angles 84 to 96°]", "O1": "2 Te at 1.94 Å (138° apart) and 2 K at 3.02 and 3.42 Å", "O2": "1 Te at 1.87 Å, 1 Ce at 2.22 Å and 1 K at 3.54 Å"}, "shortest_distances_of_other_pairs_Å": {"K–K": 3.97}, "lowest_mixture_of_other_formulas": [{"formula": "KTe2O6", "space_group": "C2/m", "share_of_atoms": 0.5, "formation_energy_eV_per_atom": -1.263, "structure_is_from": "the Materials Project"}, {"formula": "K2CeTeO6", "space_group": "Fm-3m", "share_of_atoms": 0.278, "formation_energy_eV_per_atom": -2.248, "structure_is_from": "Alexandria"}, {"formula": "CeTeO5", "space_group": "C2/c", "share_of_atoms": 0.194, "formation_energy_eV_per_atom": -2.148, "structure_is_from": "Alexandria"}, {"formula": "O2", "space_group": "C2/m", "share_of_atoms": 0.028, "formation_energy_eV_per_atom": -0.028, "structure_is_from": "the Materials Project"}], "energy_above_that_mixture_meV_per_atom": -18}, "structure": {"cell": {"a": 7.256, "c": 19.192}, "sites": [["K", "6c", 0, 0, 0.3964], ["Ce", "3a", 0, 0, 0], ["Te", "9d", 0.5, 0, 0.5], ["O", "18h", 0.1329, 0.8671, 0.1834], ["O", "18h", 0.1395, 0.8605, 0.9294]], "relaxed_in": "r²SCAN", "before_relaxation": {"source": "a calculated one from the Alexandria database", "space_group": "R-3m", "cell": {"a": 7.347, "c": 19.346}, "sites": [["K", "6c", 0, 0, 0.3934], ["Ce", "3a", 0, 0, 0], ["Te", "9d", 0.5, 0, 0.5], ["O", "18h", 0.1339, 0.8661, 0.1851], ["O", "18h", 0.1384, 0.8616, 0.9299]]}}, "notes_on_the_results": {"notes": ["Through its 6 O, Ce shares corners with 6 Te. Through its 6 O, Te shares corners with 2 Ce and 4 Te (Te–O–Te 138°). That count leaves out K.", "The crystal lies 41 meV per atom above another structure of this formula, one built by analogy with a form of K₂ThTe₃O₁₂, in space group Pnma. That structure has a formation energy of −1.734 eV per atom and 14.4 Å³ per atom, and is listed with 72 atoms in its primitive cell. On its own mesh of k-points, that structure's gap is 2.0 eV in r²SCAN.", "The relaxed crystal is itself among the listed phases, one from Alexandria.", "No moments survive from a start with parallel spins.", "The band gap is indirect, from the zone-boundary point k = (0, 0.5, 1) to the zone-boundary point k = (0, 0, 1.5). The least direct gap lies at the zone-boundary point k = (0, 0, 1.5). Here k is in the reciprocal axes of the conventional cell."]}, "run_times": {"relaxation_and_ground_state": ["The learned potential PET-MAD, first guess at the structure, which DFT may not use (18 atoms): 12 s on 4 vCPUs (AMD EPYC).", "Our DFT code, r²SCAN single point (18 atoms, 50 k-points, spin-polarised): 6 s on 16 vCPUs (AMD EPYC).", "Our DFT code, r²SCAN single point, 2 runs (18 atoms): 6 s (25 k-points) and 13 s (5×5×5 k-mesh) on 4 vCPUs.", "Our DFT code, r²SCAN relaxation (18 atoms, 50 k-points, 5 steps): 26 s on 4 vCPUs (Intel Xeon 6975P-C).", "Our DFT code, r²SCAN single point with band energies, 2 runs (18 atoms, 50 k-points): 20 s (bands at 8 k-points) and 23 s (bands at 34 k-points) on 4 vCPUs (Intel Xeon).", "Our DFT code, r²SCAN+SOC single point with band energies (18 atoms, 25 k-points, bands at 7 k-points): 82 s on 4 vCPUs (Intel Xeon Platinum 8488C).", "Together these used 14 vCPU-minutes."]}}